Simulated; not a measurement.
{"step": "CCHCHCCHC* → CCHCHC* + CHC*", "face": "C49-TiSi₂(021)", "about": "Part of a network of reactions for the thermal atomic layer deposition of TiSi2 on itself. The slab was cut from the crystal at rev-vdW-DF2's lattice (a = 3.537, b = 13.585, c = 3.572 Å), and is 8.6 Å thick, with its lowest 56% of atoms held and Si outermost. In rev-vdW-DF2 it had the lowest surface energy, by only 0.1%, of 34 endings of 9 low-index faces that aren't polar, each in its smallest cell, at chemical potentials midway between those of the film's equilibria with its two neighbouring solids. In rev-vdW-DF2's tests of this slab with Cl, CO and an adatom, a finer k-mesh than the energies' moved an energy of adsorption by up to 0.010 eV (0.7%), a wider cell (where the site was the same) by 0.01 eV (0.8%), and more held layers by 0.04 eV (3.3%), where the percentages are of those energies' mean size. By rev-vdW-DF2's static energies this ending would take up more Si even at the film's Si-poor limit, so a lone fragment here binds to a face that would probably be partly covered. The solid TiSi2 of a cycle's reactions is the usual form, against which this one's static energy is -0.015 eV an atom in rev-vdW-DF2. The film is taken to be this form of the crystal, though it may grow in another, or be amorphous.", "method": "Plane-wave PAW DFT in our DFT code. rev-vdW-DF2 made the structures and vibrations, from starts that learned potentials proposed, and r²SCAN+rVV10, optB88-vdW and RPBE are single points on those structures. optB88-vdW is close kin to rev-vdW-DF2, so their agreement shows little, and RPBE has no dispersion, so it binds large fragments too weakly. A star marks what is adsorbed. Each fragment is alone in its cell on a clean face, where a film that grows is crowded and rough. Energies are electronic, with no zero-point energy unless they say so. The slab is Ti30Si60, with its lowest 50 atoms held, in a cell of 1.36 nm² by 25 Å, with a dipole correction. Its k-mesh is 2×2 shifted for structures and 3×3 for energies, which are extrapolated from a Gaussian smearing of 0.2 eV. Each energy had a search for lower electronic states. rev-vdW-DF2's also tested for a magnet, and the other methods have spin only where it found one. Wavenumbers are with the slab held still, so by the reduced mass the stretch of a bond to one of its atoms is too low, by up to about half where that atom is much the lighter. Reactants and products are each at their lowest found, and apart, from runs that aren't among those timed here. Atoms count as bonded within 1.22 times the sum of their covalent radii plus 0.1 Å, and hollows of different stacking aren't told apart.", "search": "The learned potential PET-MAD began 18 scans and 40 guesses with the bonds half made, and refined the lowest, which it also tried at 24 other places. Another learned potential climbed from 32 copies of the lowest tops. DFT tried 1 of the lowest paths, and a lower one may exist. Moves between sites and conformers are taken to be faster than the step. One calculator jumped between all these structures, which is the likely cause of any warning on its trajectory's energy.", "known_errors": ["Against 15 barriers of small molecules on Ru, Rh, Ir and NiAl, derived from measurements (three are those of functionals that match molecular beams, one of them RPBE), the mean absolute error was 0.41 eV (46% of the mean size) in rev-vdW-DF2, 0.50 (55%) in r²SCAN+rVV10, 0.35 (39%) in optB88-vdW and 0.16 (18%) in RPBE. On average rev-vdW-DF2 put the 7 from the gas 0.56 eV (77%) too low, the 5 splittings on the surface 0.29 eV (31%) too low and the 3 recombinations 0.28 eV (22%) too high. In rev-vdW-DF2, 29 differences between them of over 0.2 eV (0.87 on average) were 58% off, and 86% had the right sign. So rev-vdW-DF2 missed our pass mark (0.2 eV and 25%, with differences under 50% off and 85% right in sign). RPBE met it. Trends between faces are barely tested. No measured case had a halogen, a precursor or a large ligand, or was on Mo or a silicide.", "A random 162 steps were searched again on PET-MAD alone, about three times as hard and from another seed. In rev-vdW-DF2 its top was over 0.1 eV lower (about 14% of a typical barrier) in 24, and that much higher in 11. Only 10 of the lower ones were converged saddles that lead to the products, and those were at most 0.5 eV lower.", "As a test of the program alone, VASP made r²SCAN+rVV10 single points on the same structures for 1099 steps of smaller fragments without spin. Its barriers differed from our DFT code's by a mean 0.004 eV (0.6% of their mean size), and by at most 0.03."], "outcome": "The top is a saddle that was converged on DFT's forces, with a negative curvature along its mode. DFT relaxations from its two sides gave the structures before and after it. Those could stop at 0.05 eV/Å, so either may be a shelf and no true minimum.", "top_above_the_reactants_eV": {"rev-vdW-DF2": 1.13, "r²SCAN+rVV10": 1.37, "optB88-vdW": 1.26, "RPBE": 1.43, "range": "0.30 eV, 23% of their mean size (0.24 eV without RPBE)"}, "reaction_energy_eV": {"rev-vdW-DF2": 0.37, "r²SCAN+rVV10": 0.36, "optB88-vdW": 0.41, "RPBE": 0.43, "range": "0.07 eV, 18% of their mean size (0.05 eV without RPBE)", "signs": "agree"}, "rates": {"about": "By transition-state theory, at kT/h over the highest in free energy of the top and the two sides, with no tunnelling, diffusion or count of equivalent paths. Where two fragments meet, a constant is per site, and is to be multiplied by both coverages. The adsorbate's atoms vibrate harmonically on a rigid slab, with imaginary modes and those under 50 cm⁻¹ raised to that, which understates the entropy of what is loosely bound.", "°C": [200, 300, 400], "forward": {"rev-vdW-DF2_zero_point_change_to_the_top_eV": -0.08, "rev-vdW-DF2_prefactor_over_the_top_at_300_°C_per_s": "2.2e+12", "log10_rate_constant_per_s": {"rev-vdW-DF2": [1.1, 3.1, 4.5], "r²SCAN+rVV10": [-1.5, 1.0, 2.7], "optB88-vdW": [-0.3, 1.9, 3.5], "RPBE": [-2.1, 0.4, 2.2], "range": [3.2, 2.7, 2.3], "range_without_RPBE": [2.6, 2.1, 1.8]}}, "backward": {"rev-vdW-DF2_zero_point_change_to_the_top_eV": 0.0, "rev-vdW-DF2_prefactor_over_the_top_at_300_°C_per_s": "2.7e+12", "log10_rate_constant_per_s": {"rev-vdW-DF2": [4.3, 5.7, 6.7], "r²SCAN+rVV10": [1.6, 3.5, 4.8], "optB88-vdW": [3.3, 4.9, 6.0], "RPBE": [1.8, 3.6, 4.9], "range": [2.7, 2.2, 1.9], "range_without_RPBE": [2.7, 2.2, 1.9]}}}, "in_rev-vdW-DF2": {"apart": {"CCHCHCCHC*": "C to 1 Si and 2 Ti; C to 1 Ti; C to 1 Si and 1 Ti; C to 2 Si and 1 Ti", "CHC*": "C to 1 Si and 2 Ti; C to 1 Si and 1 Ti", "CCHCHC*": "C to 2 Si and 1 Ti (×2)"}, "along_the_path": {"before": {"eV_against_the_top_on_the_structures_mesh": -1.04, "parting_C2–C4_Å": 1.45, "bonded": "C to 1 Si and 2 Ti; C to 1 Ti (×2); C to 1 Si and 1 Ti; C to 2 Si and 2 Ti"}, "top": {"eV_against_the_top_on_the_structures_mesh": 0.0, "parting_C2–C4_Å": 2.11, "bonded": "C to 1 Si and 2 Ti (×2); C to 1 Si and 1 Ti; C to 1 Ti (×2); C to 2 Si and 2 Ti"}, "after": {"eV_against_the_top_on_the_structures_mesh": -0.12, "parting_C2–C4_Å": 2.59, "bonded": "C to 1 Si and 2 Ti (×2); C to 1 Si and 1 Ti; C to 1 Ti (×2); C to 2 Si and 2 Ti"}}, "at_the_top": {"bonds_to_the_slab_Å": {"C1–Si(s)": [1.87], "C1–Ti(s)": [2.19, 2.21], "C2–Si(s)": [2.03], "C2–Ti(s)": [2.22], "C4–Si(s)": [1.9], "C4–Ti(s)": [2.13, 2.44], "C5–Ti(s)": [2.41], "C7–Ti(s)": [2.32], "C9–Si(s)": [1.92, 1.98], "C9–Ti(s)": [2.29, 2.42]}, "own_bonds_Å": {"C1–C2": 1.43, "C2–H3": 1.09, "C4–C5": 1.41, "C5–H6": 1.09, "C5–C7": 1.42, "C7–H8": 1.09, "C7–C9": 1.46}, "bader_charge_e": -4.46, "bader_charges_e": {"C1": -1.21, "C2": -0.62, "H3": 0.09, "C4": -1.04, "C5": -0.11, "H6": 0.05, "C7": -0.12, "H8": 0.05, "C9": -1.55}, "work_function_eV": {"clean": 4.95, "with_it": 4.5}, "d_band_centre_of_the_bonded_atoms_when_clean_eV": 1.01, "largest_move_of_a_slab_atom_Å": 0.36, "wavenumbers_cm-1": "234i 225 255 338 345 364 418 450 471 514 527 555 631 764 780 822 847 992 1015 1114 1121 1178 1324 1348 3031 3033 3068", "structure_Å": "C1 0.00 0.00 0.35; C2 0.27 -1.34 0.79; H3 0.46 -1.60 1.84; C4 2.30 -1.80 0.46; C5 2.78 -2.87 1.24; H6 2.14 -3.55 1.81; C7 4.20 -2.98 1.31; H8 4.66 -3.78 1.89; C9 4.98 -2.01 0.54; Ti(s) -1.35 1.17 -0.96; Ti(s) 1.23 -0.98 -1.18; Si(s) 1.16 1.45 0.13; Si(s) -0.55 -2.82 -0.33; Ti(s) 3.72 -3.20 -0.95; Si(s) 3.70 -0.55 0.16; Ti(s) 6.02 -0.85 -1.31; Si(s) 6.49 -3.08 0.05"}}, "run_times": ["a search for a fragment's poses with the learned potential PET-MAD (99 atoms): 863 s on 16 vCPUs (Intel Xeon).", "a search for a step's saddles with the learned potential PET-MAD (99 atoms): 385 s on 16 vCPUs (AMD EPYC).", "rev-vdW-DF2 search for a saddle and its ends in our DFT code, with the learned potential PET-MAD choosing the steps (99 atoms): 515 s on 16 vCPUs (AMD EPYC).", "rev-vdW-DF2 relaxation of a slab in our DFT code (90 atoms): 52 s on 16 vCPUs (Intel Xeon).", "rev-vdW-DF2 single point on a slab in our DFT code, with a search for lower electronic states, 3 runs (90 to 99 atoms): 31 to 656 s each on 16 vCPUs (AMD EPYC, Intel Xeon).", "r²SCAN+rVV10 single point on a slab in our DFT code, with a search for lower electronic states, 2 runs (90 to 99 atoms): 119 to 342 s each on 16 vCPUs (AMD EPYC, Intel Xeon).", "optB88-vdW single point on a slab in our DFT code, with a search for lower electronic states, 2 runs (90 to 99 atoms): 33 to 47 s each on 16 vCPUs (AMD EPYC).", "RPBE single point on a slab in our DFT code, with a search for lower electronic states, 2 runs (90 to 99 atoms): 44 to 52 s each on 16 vCPUs (AMD EPYC, Intel Xeon).", "searches for saddles and their ends with a learned potential, and not DFT (99 atoms): 25 s on one shared H100.", "rev-vdW-DF2 force constants of an adsorbate by finite differences in our DFT code, 2 runs (99 atoms): 790 to 822 s each on 16 vCPUs (Intel Xeon)."]}